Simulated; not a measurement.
{"formula": "KCu2IBrCl", "space_group": "P2_1/m", "property": "relaxed structure and formation energy", "method": {"name": "r²SCAN+rVV10", "program": "dft"}, "notes": ["A learned potential took the relaxation's first steps, and DFT finished it. No distortion of lower symmetry was looked for, except any that an order of spins or orbitals brings, so the crystal may be unstable against one.", "The values with spin–orbit coupling rest on a further run, with no atom moved. All the others leave it out.", "The hull is built from a list of measured and predicted phases of these elements, in the same method. Most of those were relaxed by a learned potential and then loosely by DFT, which in a few left the potential's cell as it was.", "In our tests the cohesive energies of 22 transition metals missed by 0.4 eV per atom on average, and a compound carries its elements' errors in proportion.", "Our list of phases has no other structure of this formula, so none was compared.", "r²SCAN binds monovalent Cu in halides too weakly against divalent Cu and the metal, by 0.3 to 0.5 eV for each Cu atom in our tests against measurement. So it makes the real CuCl, CuBr and CuI unstable, and halides with less Cu too stable.", "r²SCAN+rVV10 puts Cu's and Ag's filled d levels too high, so such a compound's gap is typically 1 to 2 eV too narrow, and can close."], "structure": {"cell": {"a": 7.273, "b": 5.25, "c": 8.65, "beta": 110.85}, "sites": [["K", "2e", 0.149, 0.25, 0.369], ["Cu", "4f", 0.3907, 0.5012, 0.8495], ["I", "2e", 0.7297, 0.25, 0.9351], ["Br", "2e", 0.6086, 0.25, 0.3943], ["Cl", "2e", 0.1066, 0.25, 0.7175]], "relaxed_in": "r²SCAN+rVV10", "before_relaxation": {"source": "a calculated one from the Open Quantum Materials Database", "space_group": "P2_1/m", "cell": {"a": 7.246, "b": 5.346, "c": 9.261, "beta": 112.21}, "sites": [["K", "2e", 0.1546, 0.25, 0.3944], ["Cu", "4f", 0.3884, 0.5014, 0.8535], ["I", "2e", 0.731, 0.25, 0.9485], ["Br", "2e", 0.5989, 0.25, 0.3746], ["Cl", "2e", 0.0978, 0.25, 0.7165]]}}, "values": {"formation_energy_eV_per_atom": -0.938, "energy_above_hull_meV_per_atom": 8, "cohesive_energy_eV_per_atom": 3.18, "band_gap_eV": 2.39, "gap_is_direct": true, "least_direct_gap_eV": 2.39, "density_g_per_cm3": 4.4, "volume_Å3_per_atom": 25.72, "magnetic_order": "none", "formation_energy_with_spin_orbit_eV_per_atom": -0.932, "band_gap_with_spin_orbit_eV": 2.33, "least_direct_gap_with_spin_orbit_eV": 2.33, "dimensions_of_bonding": 3, "is_polar": false, "nearest_neighbours_Å": {"Cu–Cl": 2.37, "Cu–Br": 2.48, "Cu–I": 2.66, "K–Cl": 3.14}, "neighbours": {"K": "3 Cl (1 at 3.14 and 2 at 3.15 Å), 3 Br (1 at 3.27 and 2 at 3.41 Å), 3 I (1 at 3.90 and 2 at 4.03 Å) and 2 Cu at 3.92 Å [1 more Br at 4.01 Å]", "Cu": "1 Cl at 2.37 Å, 1 Br at 2.48 Å, 3 Cu (1 at 2.52, 1 at 2.61 and 1 at 2.64 Å) and 2 I at 2.66 and 2.67 Å [CuClBrI₂ tetrahedron, angles 99 to 123°]", "I": "4 Cu (2 at 2.66 and 2 at 2.67 Å) and 3 K (1 at 3.90 and 2 at 4.03 Å)", "Br": "2 Cu at 2.48 Å (64° apart) and 3 K (1 at 3.27 and 2 at 3.41 Å)", "Cl": "2 Cu at 2.37 Å (68° apart) and 3 K (1 at 3.14 and 2 at 3.15 Å)"}, "lowest_mixture_of_other_formulas": [{"formula": "KCl", "space_group": "Fm-3m", "share_of_atoms": 0.333, "formation_energy_eV_per_atom": -2.288, "structure_is_from": "the Materials Project"}, {"formula": "Cu4I5", "space_group": "I-4", "share_of_atoms": 0.3, "formation_energy_eV_per_atom": -0.215, "structure_is_from": "OQMD"}, {"formula": "Cu3Br4", "space_group": "P-43m", "share_of_atoms": 0.292, "formation_energy_eV_per_atom": -0.405, "structure_is_from": "OQMD"}, {"formula": "Cu", "share_of_atoms": 0.075}], "energy_above_that_mixture_meV_per_atom": 8}, "notes_on_the_results": {"notes": ["Through its 2 I, 1 Br and 1 Cl, Cu shares edges with 3 Cu, and corners with 2 Cu (Cu–I–Cu 86°). That count leaves out K.", "The formation energy is relative to bcc K, fcc Cu, solid I₂, solid Br₂ and Cl₂ molecules.", "No moments survive from a start with parallel spins.", "The band gap is direct, at Γ."], "on_the_method": {"known_error": "On compounds with a large volume per atom in our tests, it missed measured formation enthalpies by 0.06 eV per atom and volumes by 1.7% on average. Its competing phases and elements may have used any of our builds. Put on one zero, their energies agreed within 0.13 meV per atom in nine of ten, but about one magnetic run in fifty ended in another state."}}, "run_times": {"relaxation_and_ground_state": ["The learned potential PET-MAD, first guess at the structure, which DFT may not use (12 atoms): 12 s on 4 vCPUs (AMD EPYC).", "r²SCAN+rVV10 single point, 2 runs (12 atoms): 18 s (24 k-points) and 22 s (36 k-points, spin-polarised) on 4 vCPUs (Intel Xeon).", "r²SCAN+rVV10 single point (12 atoms, 120 k-points): 6 s on 16 vCPUs (AMD EPYC).", "r²SCAN+rVV10 relaxation, 2 runs (12 atoms, 36 k-points): 10 s (2 steps) and 26 s (8 steps) on 16 vCPUs (Intel Xeon).", "r²SCAN+rVV10 single point with band energies (12 atoms, 36 k-points, bands at 75 k-points): 9 s on 16 vCPUs (AMD EPYC).", "r²SCAN+rVV10 single point with band energies (12 atoms, 36 k-points, bands at 16 k-points): 15 s on 4 vCPUs (Intel Xeon).", "r²SCAN+rVV10+SOC single point with band energies (12 atoms, 24 k-points, bands at 12 k-points): 12 s on 16 vCPUs (Intel Xeon).", "Together these used 21 vCPU-minutes."]}}